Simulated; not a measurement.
{"formula": "Au3Sn2Bi2", "space_group": "C2/m", "property": "orbital make-up of the electronic states", "method": {"name": "r²SCAN+rVV10, with Löwdin's projections of the states", "program": "our DFT code", "known_error": "In our tests on 61 crystals, our DFT code and VASP agreed within 0.05 eV on a centre and 1 point on a share nine times in ten, but another choice of orbitals often changes a share by 10 to 60% of itself, and typically moves a centre by 0.1 eV, or by 0.3 for an early metal's d and 0.7 for a metal's p."}, "notes": ["Our DFT code projects the states on free atoms' orbitals, made orthogonal by Löwdin's method, and our own script averages over energy, so counts and shares are approximate.", "A shell's centre is the mean energy of the middle 80% of its filled states, over all its element's atoms, and its marks are the means around their 10% and 90% points. Its count includes its share of the bonds, so a formally empty shell has one too.", "Energies are from the Fermi level, and states are counted down to −12 eV, or −17 for Sn 5s, Sn 5p, Bi 6s and Bi 6p. A shell may have gaps between its marks, so its centre is a mean and needn't be a level. Weight in a distant band can pull a mark far out, and the centre too.", "Densities of states are of both spins, and are converged to about 5%, except beside narrow peaks and in dips. Those at the Fermi level are averaged over about 0.1 eV, so beside a steep edge they take in its tail.", "The rest of the states lies in shells that aren't named, such as most elements' outer s, or in no orbital, as between the atoms. Most metals' empty p shells aren't projected on, so their neighbours' counts and shares take in part of that weight.", "These states are calculated without spin–orbit coupling, which would split Au 5d, Bi 6p and Sn 5p."], "values": {"filled_shells": {"Au 5d": {"electrons_per_atom": 9.6, "centre_eV": -5.16, "lower_mark_eV": -6.3, "upper_mark_eV": -3.7}, "Sn 5s": {"electrons_per_atom": 1.7, "centre_eV": -7.15, "lower_mark_eV": -9.6, "upper_mark_eV": -2.0}, "Sn 5p": {"electrons_per_atom": 2.6, "centre_eV": -3.37, "lower_mark_eV": -7.2, "upper_mark_eV": -0.6}, "Bi 6s": {"electrons_per_atom": 1.9, "centre_eV": -11.01, "lower_mark_eV": -12.3, "upper_mark_eV": -4.9}, "Bi 6p": {"electrons_per_atom": 3.2, "centre_eV": -3.02, "lower_mark_eV": -6.4, "upper_mark_eV": -0.6}}, "states_at_the_fermi_level_per_eV_per_atom": 0.35, "mean_states_per_eV_per_atom_in_ranges_from_the_fermi_level": {"−1.5 to 0 eV": 0.43, "−0.3 to 0 eV": 0.35, "0 to 0.3 eV": 0.39, "0 to 1.5 eV": 0.4}, "shares_at_the_fermi_level_percent": {"Bi 6p": 42, "Sn 5p": 30, "Au 5d": 11, "Sn 5s": 6, "Bi 6s": 2, "the rest": 9}, "states_at_the_fermi_level_per_eV_per_atom_of_its_element": {"Au 5d": 0.086, "Sn 5s": 0.077, "Sn 5p": 0.37, "Bi 6s": 0.027, "Bi 6p": 0.51}}, "structure": {"cell": {"a": 12.854, "b": 4.321, "c": 7.494, "beta": 121.02}, "sites": [["Au", "2a", 0, 0, 0], ["Au", "4i", 0.2603, 0, 0.2588], ["Sn", "4i", 0.3649, 0, 0.0194], ["Bi", "4i", 0.1178, 0, 0.4722]], "relaxed_in": "r²SCAN+rVV10", "starting_structure": "a calculated one from the Alexandria database"}, "ground_state": {"method": "r²SCAN+rVV10", "program": "our DFT code", "energy_above_hull_meV_per_atom": 24, "magnetic_order": "none"}, "notes_on_the_results": {"notes": ["Within 1.5 eV of the Fermi level the density of states, per eV and atom and averaged over about 0.1 eV, is highest (0.49) at −0.75 eV. Within 1.5 eV of the Fermi level it is lowest (0.35) at −0.10 eV.", "The remaining notes are on the crystal's structure and ground state.", "Spin–orbit coupling takes the ground state's density of states at the Fermi level from 0.35 to 0.27 per eV per atom."]}, "run_times": {"this_property": ["Our DFT code, r²SCAN+rVV10 single point with density of states (7 atoms, 10×10×10 k-mesh, 18×18×18 k-mesh for the density of states): 87 s on 16 vCPUs (AMD EPYC)."]}}